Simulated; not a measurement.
{"formula": "CuMnIn4S8", "space_group": "R3m", "property": "plasma frequency and Fermi velocity", "method": {"name": "r²SCAN", "program": "The DFT code and BoltzTraP2 26.3.1", "known_error": "In our tests on 28 metals, its plasma frequencies missed the measured ones by 13% in the median and were mostly too high, most of all in the magnets Fe and FeSn, at 1.7 and 2.6 times the measured."}, "notes": ["BoltzTraP2 interpolated the bands from 198 irreducible k-points. The sums over the Fermi surface are at 300 K, without spin–orbit coupling. The plasma frequency is Drude's, unscreened. All electrons are taken to have one mean free path λ, which isn't calculated. Correlations that make electrons heavier are left out.", "These are the figures of the magnetic order that is given, and can change much with that order.", "The remaining notes are on the crystal's structure and ground state.", "Without a U, r²SCAN can turn an insulating sulfide or selenide with moments into a metal, as r²SCAN did GaV₄S₈ in our tests, though most such metals had no gap in HSE06 either.", "r²SCAN can give a metal moments that are too large, or that the real one lacks, and can choose the wrong order."], "caution": "The crystal's structure or ground state is in some doubt; see the notes after the results.", "values": {"plasma_frequency_eV": 0.82, "rms_fermi_velocity_1e5_m_per_s": 1.53, "resistivity_times_mean_free_path_1e-16_ohm_m2": 138, "lowest_plasma_frequency_eV": 0.55, "highest_plasma_frequency_eV": 0.93, "resistivity_times_mean_free_path_along_best_axis_1e-16_ohm_m2": 111, "resistivity_times_mean_free_path_along_worst_axis_1e-16_ohm_m2": 265, "spin_polarisation_of_current_percent": 100}, "structure": {"cell": {"a": 7.524, "c": 18.283}, "sites": [["Cu", "3a", 0, 0, 0], ["Mn", "3a", 0, 0, 0.371], ["In", "3a", 0, 0, 0.755], ["In", "9b", 0.1599, 0.8401, 0.2124], ["S", "3a", 0, 0, 0.1291], ["S", "3a", 0, 0, 0.619], ["S", "9b", 0.1511, 0.8489, 0.4597], ["S", "9b", 0.1724, 0.8276, 0.9636]], "relaxed_in": "r²SCAN", "starting_structure": "a calculated one from the Alexandria database"}, "ground_state": {"method": "r²SCAN", "program": "dft", "energy_above_hull_meV_per_atom": 24, "magnetic_order": "ferromagnetic"}, "notes_on_the_results": {"notes": ["The plasma frequency is 0.93 eV in the ab plane and 0.55 along c, with a root mean square of 0.82.", "The resistivity times λ is 111 × 10⁻¹⁶ Ω m² in the ab plane and 265 along c, with a harmonic mean of 138.", "The mean plasma frequency is 0.82 eV for the majority spin and 0.00 eV for the minority spin, which add in squares. In these sums the two spins have 0.24 and 0.00 states per eV and atom. With one relaxation time, the current's spin polarisation is 100%, in favour of the majority spin.", "The remaining notes are on the crystal's structure and ground state.", "The Mn ions lie on a symmetry axis and, by a rough count from the net moment, may have their d level partly filled. Uniform strains that split it led to no clearly lower state, but no run started from a Jahn–Teller distortion that alternates from ion to ion. So r²SCAN could have missed a gap that needs such a distortion, or an order of the orbitals or charges.", "The ground state's Fermi level lies about 0.2 eV below a gap of about 0.4 eV, with 1 hole between them for every 14 atoms."]}, "run_times": {"this_property": ["r²SCAN single point with band energies, 5 runs (14 atoms, 400 k-points, spin-polarised): from 37 s (bands at 85 k-points) to 98 s (bands at 320 k-points) on 16 vCPUs (AMD EPYC), summing to 5.4 min.", "BoltzTraP2, band interpolation and Boltzmann transport, 3 runs (14 atoms, 6 bands): from 3 s (44 irreducible k-points) to 4 s (198 irreducible k-points) on 4 vCPUs (AMD EPYC), summing to 10 s.", "Together these used 87 vCPU-minutes."]}}